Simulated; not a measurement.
{"material": "amorphous SiO₂/largely crystalline HfO₂ with an oxide layer of 75% Zr and 25% Ca", "family": "dipole layers between amorphous silica and largely crystalline hafnia", "design": {"dopant": "Zr", "codopant": "Ca", "share": 25}, "added_cations_1e14_per_cm2": {"Ca": 1.81, "Zr": 5.44}, "method": "Learned potentials made this structure. NEP89 quenched the two films, and PET-MAD relaxed them, and then, with every mass set to 25 u, melted the middle of the stack at 5000 K, held it at 3200 K for 4.5 ps, cooled it to 1400 K in 9 ps and then to 100 K, and relaxed it. r²SCAN at 500 eV (PAW, Γ point, dipole correction) then relaxed it for up to 12 steps, towards 0.12 eV/Å. Atoms tagged 0 stayed where the potentials put them, and those tagged 2 moved as one body. The undoped stacks' and crystalline oxides' values were calculated beforehand in the DFT code, with the same PAW files. A threshold shift is the vacuum step of a blank, which is the same stack with a layer of HfO₂, less this stack's.", "check_against_measurements": "This method missed its check: for six elements, differences between mean shifts were 0.32 V off, where 0.25 was allowed and predicting no change gives 0.44. That supports a large change's direction, and not its size. The other quantities are unchecked. No measured shift was compared for Ca. No measured shift was compared for Zr.", "limits": "There is no silicon channel, gate metal or fixed charge, and the layer was put at the interface by hand. The potentials have no explicit long-range electrostatics. PET-MAD's energies favour large dipoles more than r²SCAN's do, so it probably exaggerates differences between layers. The slab's free faces can set its gap. The melt's height is fixed by an assumed volume for each oxide, which the added thickness mostly repeats.", "note": "This is one small glass. Its step scatters from glass to glass by 0.6 to 1.2 V, depending on the layer, so only the mean of many is a prediction. A state's shares are as the DFT code divides it among the atoms, and another division would give other shares.", "zero_of_the_shifts": "The blank only adds HfO₂ to HfO₂, which should shift nothing, yet its vacuum step lies 0.26 ± 0.05 V from that of the stack with no layer, for an unknown cause. So the zero of these shifts is unsure by about that much, and those from the blank were mostly more negative than the measured ones.", "threshold_shift_of_all_cells_V": {"mean": -0.308, "standard_error": 0.065, "cells": 126, "mean_from_the_stack_with_no_layer": -0.053}, "r2SCAN": {"vacuum_step_hafnia_less_silica_eV": -0.653, "slab_gap_eV": 4.026, "highest_filled_state_shares": {"O": 0.95, "Si": 0.0, "Hf": 0.05, "Zr": 0.0, "Ca": 0.0}, "lowest_empty_state_shares": {"O": 0.4, "Si": 0.0, "Hf": 0.6, "Zr": 0.0, "Ca": 0.0}, "threshold_shift_V": -1.022, "largest_force_left_eV_per_angstrom": 0.257, "dopants": {"Ca": {"effective_coordination_number": 4.33, "oxygen_bond_angstrom": 2.3, "share_of_its_oxygens_on_Si": 0.25, "share_of_its_oxygens_on_Hf": 0.5}, "Zr": {"effective_coordination_number": 4.99, "oxygen_bond_angstrom": 2.049, "share_of_its_oxygens_on_Si": 0.4, "share_of_its_oxygens_on_Hf": 0.48}}, "Si_O_Si_bridges": 42, "oxygens_on_one_Si": 13, "O_O_bonds": 0}, "structure_from_the_learned_potentials": {"cell_angstrom": [10.5, 10.5, 29.0], "elements": "O O O Si O O O Si Si Si O O O O Si O O O O O O O O O O Si Si O O O Si Si O Si O O Si O O O Si Si Si O Si O O Si O O O O O O O O Si O Si O O Si Si O Si O Si Si O Si O O O Hf O O Hf O O Hf O O O Hf O O Hf Hf Hf O O Hf Hf O O O Hf Hf O O O O O O O Hf O Hf Hf Hf O O O O O O O Hf O O Hf O O Hf O Hf O O O Hf Hf O Hf O O O O O O O O Hf Hf O O Zr Zr Zr Zr O Ca O Zr O O O O O Ca Zr O O O O O O", "tags": "1001110110101101100000101001101011100010000010100111001000101100001101112212211111121222211122112122221221111212122211112211211111112121122221211111111111111111111111", "positions_angstrom": [[9.127, 4.707, 13.818], [8.244, 7.063, 5.11], [1.873, 1.411, 6.929], [4.574, 6.419, 13.734], [4.014, 6.074, 12.213], [2.694, 6.182, 9.924], [1.326, 9.439, 7.198], [7.237, 6.405, 10.727], [9.789, 2.556, 9.643], [7.905, 9.722, 8.406], [6.824, 5.12, 11.688], [9.821, 8.393, 6.388], [8.596, 6.919, 11.401], [4.111, 5.203, 14.731], [4.308, 3.884, 6.319], [2.076, 10.406, 12.136], [5.374, 3.678, 10.171], [9.495, 9.501, 8.735], [7.973, 9.884, 5.195], [5.726, 4.216, 5.595], [7.394, 2.097, 5.462], [3.8, 10.243, 7.424], [10.088, 2.603, 15.296], [7.485, 3.846, 7.512], [7.387, 5.962, 9.188], [7.238, 3.66, 5.899], [0.405, 1.994, 6.679], [0.476, 2.836, 10.741], [6.976, 2.432, 11.64], [1.698, 5.361, 7.665], [6.092, 9.274, 10.866], [2.68, 9.256, 8.046], [2.85, 3.646, 10.336], [2.876, 9.387, 11.172], [8.904, 1.356, 10.395], [7.784, 0.582, 7.525], [1.443, 4.853, 6.135], [3.001, 4.612, 5.624], [6.142, 6.682, 13.77], [8.394, 4.509, 5.12], [8.338, 4.94, 8.37], [3.43, 1.327, 7.319], [1.965, 6.646, 8.604], [0.536, 7.417, 8.662], [4.242, 0.794, 16.152], [4.382, 4.26, 7.922], [9.128, 4.041, 9.473], [0.031, 8.687, 7.791], [7.431, 8.528, 7.367], [2.384, 9.605, 9.628], [4.5, 9.529, 11.187], [4.989, 3.427, 12.882], [0.649, 3.451, 6.042], [0.347, 5.81, 5.332], [6.69, 9.762, 9.44], [4.195, 2.248, 6.232], [9.213, 5.822, 5.647], [9.158, 5.789, 7.274], [5.986, 3.686, 11.662], [9.852, 1.128, 5.798], [3.677, 7.7, 14.16], [1.709, 3.608, 11.479], [8.248, 0.815, 5.971], [3.086, 7.684, 7.986], [8.273, 8.459, 5.952], [10.147, 2.132, 8.074], [2.604, 6.335, 11.516], [4.072, 3.413, 9.297], [3.798, 1.894, 8.791], [7.91, 1.157, 11.741], [2.157, 7.931, 11.662], [6.198, 7.658, 10.888], [9.383, 1.116, 21.614], [5.459, 9.953, 22.315], [2.078, 6.875, 20.192], [4.185, 2.81, 23.512], [5.658, 6.273, 22.002], [2.773, 9.753, 19.383], [9.694, 8.046, 21.132], [9.286, 4.18, 19.412], [0.117, 2.539, 19.806], [7.991, 2.634, 19.212], [8.249, 9.807, 19.009], [3.079, 7.836, 23.259], [10.257, 5.987, 19.761], [1.291, 4.486, 21.819], [5.552, 2.74, 21.972], [8.012, 1.073, 23.15], [0.621, 6.482, 21.802], [9.58, 7.721, 13.638], [2.101, 2.818, 12.876], [4.2, 0.784, 19.421], [2.838, 4.489, 23.122], [3.64, 9.79, 23.707], [9.231, 4.015, 21.403], [7.421, 7.11, 20.912], [0.22, 2.684, 22.079], [1.373, 9.654, 17.973], [6.258, 8.221, 22.804], [7.107, 6.061, 23.499], [4.045, 4.393, 21.476], [6.573, 4.459, 21.595], [1.855, 9.165, 16.082], [8.973, 9.594, 23.112], [1.384, 8.431, 22.349], [1.612, 2.721, 17.738], [5.115, 2.186, 15.927], [7.067, 9.797, 17.335], [6.727, 5.952, 17.068], [8.234, 7.695, 22.674], [3.161, 0.807, 17.376], [9.381, 2.743, 23.632], [5.332, 2.654, 19.775], [1.708, 2.819, 23.684], [1.809, 6.244, 23.563], [1.363, 0.827, 22.144], [5.164, 9.564, 20.112], [8.651, 7.545, 19.317], [2.458, 4.694, 18.24], [4.915, 6.21, 19.798], [10.47, 9.923, 21.55], [4.112, 7.863, 21.6], [5.712, 0.774, 18.026], [4.102, 4.321, 19.382], [6.396, 0.13, 23.89], [3.685, 8.216, 16.034], [0.202, 10.219, 19.666], [2.892, 2.463, 19.279], [8.027, 5.644, 18.65], [3.779, 7.887, 19.64], [9.348, 1.066, 18.905], [0.382, 0.952, 17.495], [8.145, 4.387, 22.997], [5.074, 7.006, 16.678], [6.676, 1.012, 21.585], [7.223, 7.847, 17.861], [8.261, 9.602, 15.775], [6.906, 2.826, 23.48], [9.537, 6.119, 23.01], [4.062, 1.014, 21.636], [4.264, 6.101, 23.521], [1.158, 6.249, 18.198], [2.938, 1.209, 23.283], [2.716, 7.602, 17.827], [5.425, 4.397, 17.813], [3.859, 3.296, 14.59], [9.079, 0.938, 15.106], [9.529, 4.527, 15.771], [8.169, 6.357, 13.553], [8.652, 1.144, 13.149], [10.089, 8.114, 15.698], [0.198, 10.447, 14.456], [6.551, 2.68, 17.774], [0.413, 6.029, 16.318], [8.103, 1.226, 17.086], [2.323, 2.987, 15.863], [7.656, 3.97, 16.57], [7.082, 10.204, 11.792], [10.174, 8.452, 11.792], [1.688, 0.974, 13.792], [10.434, 3.976, 17.734], [10.463, 8.097, 18.099], [1.497, 5.2, 11.93], [4.991, 9.816, 16.126], [8.182, 6.336, 15.673], [3.447, 0.858, 14.673]]}, "structure_after_r2SCAN": {"cell_angstrom": [10.5, 10.5, 29.0], "elements": "O O O Si O O O Si Si Si O O O O Si O O O O O O O O O O Si Si O O O Si Si O Si O O Si O O O Si Si Si O Si O O Si O O O O O O O O Si O Si O O Si Si O Si O Si Si O Si O O O Hf O O Hf O O Hf O O O Hf O O Hf Hf Hf O O Hf Hf O O O Hf Hf O O O O O O O Hf O Hf Hf Hf O O O O O O O Hf O O Hf O O Hf O Hf O O O Hf Hf O Hf O O O O O O O O Hf Hf O O Zr Zr Zr Zr O Ca O Zr O O O O O Ca Zr O O O O O O", "tags": "1001110110101101100000101001101011100010000010100111001000101100001101112212211111121222211122112122221221111212122211112211211111112121122221211111111111111111111111", "positions_angstrom": [[9.733, 5.443, 13.66], [8.244, 7.063, 5.11], [1.873, 1.411, 6.929], [5.002, 6.855, 13.511], [4.256, 6.37, 12.104], [2.643, 6.172, 9.937], [1.326, 9.439, 7.198], [7.393, 6.46, 10.702], [9.886, 2.631, 9.648], [7.905, 9.722, 8.406], [6.954, 5.145, 11.554], [9.821, 8.393, 6.388], [8.803, 7.018, 11.252], [4.661, 5.741, 14.635], [4.308, 3.884, 6.319], [2.415, 10.413, 12.219], [5.593, 3.54, 10.034], [9.495, 9.501, 8.735], [7.973, 9.884, 5.195], [5.726, 4.216, 5.595], [7.394, 2.097, 5.462], [3.8, 10.243, 7.424], [10.412, 3.274, 15.192], [7.485, 3.846, 7.512], [7.442, 6.023, 9.147], [7.238, 3.66, 5.899], [0.405, 1.994, 6.679], [0.64, 2.974, 10.638], [7.029, 2.473, 11.808], [1.698, 5.361, 7.665], [6.245, 9.345, 10.895], [2.68, 9.256, 8.046], [3.067, 3.685, 10.4], [3.042, 9.385, 11.182], [8.995, 1.464, 10.421], [7.784, 0.582, 7.525], [1.443, 4.853, 6.135], [3.001, 4.612, 5.624], [6.581, 7.091, 13.41], [8.394, 4.509, 5.12], [8.338, 4.94, 8.37], [3.43, 1.327, 7.319], [1.965, 6.646, 8.604], [0.536, 7.417, 8.662], [5.058, 1.466, 16.185], [4.382, 4.26, 7.922], [9.172, 4.084, 9.458], [0.031, 8.687, 7.791], [7.431, 8.528, 7.367], [2.412, 9.597, 9.654], [4.648, 9.542, 11.114], [4.965, 3.724, 12.672], [0.649, 3.451, 6.042], [0.347, 5.81, 5.332], [6.749, 9.879, 9.46], [4.195, 2.248, 6.232], [9.213, 5.822, 5.647], [9.158, 5.789, 7.274], [6.101, 3.752, 11.557], [9.852, 1.128, 5.798], [4.261, 8.25, 13.91], [1.892, 3.591, 11.516], [8.248, 0.815, 5.971], [3.086, 7.684, 7.986], [8.273, 8.459, 5.952], [10.147, 2.132, 8.074], [2.766, 6.371, 11.531], [4.188, 3.384, 9.294], [3.798, 1.894, 8.791], [8.046, 1.255, 11.791], [2.27, 7.957, 11.643], [6.4, 7.747, 10.814], [10.25, 1.858, 21.395], [6.327, 10.695, 22.095], [2.923, 7.577, 19.993], [5.053, 3.552, 23.293], [6.526, 7.016, 21.783], [3.496, 10.432, 19.222], [10.55, 8.788, 20.921], [10.059, 4.936, 19.212], [0.931, 3.272, 19.534], [8.789, 3.376, 19.039], [9.009, 10.488, 18.915], [3.946, 8.578, 23.039], [11.076, 6.741, 19.528], [2.158, 5.228, 21.6], [6.42, 3.482, 21.753], [8.88, 1.816, 22.931], [1.489, 7.224, 21.583], [9.891, 8.48, 13.264], [2.206, 2.698, 12.826], [4.871, 1.495, 19.265], [3.706, 5.231, 22.902], [4.507, 10.533, 23.488], [10.111, 4.756, 21.194], [8.272, 7.821, 20.721], [1.088, 3.426, 21.86], [2.138, 10.393, 17.726], [7.125, 8.964, 22.584], [7.975, 6.803, 23.28], [4.912, 5.135, 21.257], [7.44, 5.201, 21.376], [2.702, 10.067, 15.708], [9.84, 10.336, 22.893], [2.252, 9.173, 22.13], [2.288, 3.446, 17.715], [5.817, 2.935, 15.846], [7.678, 10.45, 17.327], [7.418, 6.659, 17.005], [9.101, 8.437, 22.454], [3.816, 1.522, 17.295], [10.249, 3.485, 23.412], [6.13, 3.37, 19.56], [2.575, 3.561, 23.465], [2.676, 6.987, 23.344], [2.23, 1.569, 21.924], [5.969, 10.31, 19.809], [9.472, 8.288, 19.131], [3.209, 5.435, 18.056], [5.73, 6.947, 19.532], [11.337, 10.666, 21.331], [4.98, 8.605, 21.381], [6.251, 1.517, 17.727], [4.844, 5.061, 19.196], [7.264, 0.872, 23.67], [4.432, 8.851, 15.769], [0.999, 10.923, 19.436], [3.651, 3.225, 19.204], [8.822, 6.378, 18.497], [4.546, 8.589, 19.415], [10.072, 1.754, 18.74], [1.073, 1.677, 17.319], [9.012, 5.129, 22.778], [5.804, 7.683, 16.45], [7.543, 1.754, 21.366], [7.881, 8.524, 17.833], [8.76, 10.203, 15.742], [7.774, 3.568, 23.261], [10.405, 6.861, 22.79], [4.93, 1.756, 21.417], [5.131, 6.844, 23.302], [1.854, 6.942, 17.856], [3.805, 1.952, 23.063], [3.399, 8.396, 17.536], [6.128, 5.108, 17.635], [4.361, 3.803, 14.608], [9.554, 1.535, 15.005], [10.181, 5.206, 15.574], [8.626, 7.01, 13.46], [8.889, 1.345, 13.127], [10.589, 8.792, 15.385], [0.634, 10.984, 14.571], [7.274, 3.405, 17.648], [1.11, 6.79, 16.005], [8.723, 1.858, 17.031], [2.814, 3.677, 15.79], [8.351, 4.712, 16.48], [7.233, 10.285, 11.816], [10.408, 8.607, 11.236], [2.408, 0.969, 13.923], [11.211, 4.833, 17.541], [11.207, 8.838, 17.803], [1.808, 5.17, 12.069], [5.706, 10.429, 16.038], [8.789, 7.067, 15.535], [4.222, 1.538, 14.69]]}, "run_times": ["melt and quench of 2 cells with the learned potential PET-MAD, 64 runs (166 atoms): 1,982 to 6,646 s each on 4 vCPUs (AMD EPYC, Intel Xeon).", "r²SCAN relaxation, 126 runs (166 atoms): 110 to 870 s each on 16 vCPUs (AMD EPYC, Intel Xeon).", "HSE06 single point, 4 runs (166 atoms): 451 to 991 s each on 16 vCPUs (AMD EPYC, Intel Xeon)."]}